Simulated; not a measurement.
{"guest": "N", "face": "CoSi(100)", "about": "N in place of Co, from the face inwards. That bears on whether it gathers at the face of a growing film of CoSi, or is buried in it. The face was cut from the crystal with a = 4.42 Å, with Co and Si outermost. In r²SCAN+rVV10 a thinner clean slab has a lower magnetic state, which isn't used.", "method": "Plane-wave PAW DFT in VASP 6.6.1, with its usual datasets at 450 eV. rev-vdW-DF2 made the structures, from the proposals of the learned potential PET-MAD. RPBE, BEEF-vdW and r²SCAN+rVV10 are single points on those, with all lengths scaled to each one's own lattice. The face is an ideal one, in a small cell with no other defect, and energies are electronic unless they say otherwise. The slab is Co40Si40, 9.7 Å thick with its lowest 24 atoms held, in a cell of 0.78 nm² by 23.3 Å. Its k-mesh is 3×3 for structures and 4×4 shifted for energies, which are extrapolated from a Gaussian smearing of 0.2 eV, and have a dipole correction. The slab's runs have no spin, and each state was tested for a magnet from one start in rev-vdW-DF2. Against rev-vdW-DF2's, lengths are +0.9% in RPBE, +0.3% in BEEF-vdW, -0.9% in r²SCAN+rVV10. The guest is counted from NH3 less 3/2 H2, in the gas, and the atom that it replaces from ferromagnetic solid Co, which needn't be in equilibrium with this compound.", "search": "One Co atom was replaced in each of 4 of its planes. At each site, PET-MAD relaxed 32 starts up to 1.5 Å off the site, and DFT the lowest one or two that stayed within 2.4 Å of it and left the other atoms on theirs. Any structure in which whole planes of the film had slid was set aside, even if lower, since these values are for the unfaulted film. The guest may be lower between the atoms, on top of the face, or where a neighbour has filled the site, none of which is sought here, and nor is any barrier.", "known_errors": ["Our check against measurements, mostly quoted ones, had only lone atoms in pure metals, with no halogen and only two on a lattice site. It added the interstitials' zero-point energies. For the deepest H's energy against the enthalpy of solution in the bulk, in 14 cases (H), rev-vdW-DF2 was off by a mean 0.11 eV (24% of their mean size), and by 21% in the changes between them, which met our mark. The first figure is 42% in RPBE, 52% in BEEF-vdW and 23% in r²SCAN+rVV10. For the face's state against the deepest, beside the enthalpy of segregation, in 15 cases (C, S, Si and H), rev-vdW-DF2 was off by a mean 0.29 eV (23% of their mean size), and by 56% in the changes between them, which missed our mark. The first figure is 25% in RPBE, 25% in BEEF-vdW and 30% in r²SCAN+rVV10. Those on a lattice site were off by 0.70 eV (50%) and 0.75 eV (79%), against measurements that we had marked beforehand as weak.", "In random samples, the differences between a case's states and tops moved by a mean 0.01 eV (1% of their mean size) and at most 0.10 eV, in 174 cases, with two more k-points each way in rev-vdW-DF2. Lone atoms' formation energies then moved by a mean 0.01 eV (1% of their mean size) and at most 0.14 eV, in 171 cases. The Bader charges' grid wasn't tested.", "Our DFT code, a second code with its own datasets, differed on the energies between states and tops by a mean 0.02 eV (1% of their mean size) and at most 0.14 eV, in 122 cases, and in r²SCAN+rVV10 by a mean 0.02 eV (1% of their mean size) and at most 0.15 eV, in 122 cases. It didn't repeat the formation energies.", "On lattice sites, a larger slab moved those differences in rev-vdW-DF2 by a mean 0.11 eV (13% of their mean size) and at most 0.53 eV, in 18 cases, and the formation energies by a mean 0.09 eV (5% of their mean size) and at most 0.59 eV, in 20 cases.", "Between the atoms, a larger slab moved those differences in rev-vdW-DF2 by a mean 0.08 eV (4% of their mean size) and at most 0.37 eV, in 9 cases, and the formation energies by a mean 0.05 eV (4% of their mean size) and at most 0.20 eV, in 9 cases.", "With three times the starts, on the same potential, 1 of 119 states and 1 of 15 tops were new or over 0.05 eV lower."], "sites": [{"site_under_the_outermost_atoms_Å": 0.1, "the_guest_lies": "beside or over the vacancy, rather than in it", "formation_energy_eV": {"rev-vdW-DF2": 1.04, "RPBE": 1.48, "BEEF-vdW": 1.2, "r²SCAN+rVV10": 0.93, "range": "0.55 eV, 47% of their mean size", "signs": "agree"}, "energy_over_that_at_4.3_Å_eV": {"rev-vdW-DF2": -2.82, "RPBE": -2.87, "BEEF-vdW": -2.95, "r²SCAN+rVV10": -3.17, "range": "0.35 eV, 12% of their mean size", "signs": "agree"}, "in_rev-vdW-DF2": {"move_off_the_site_Å": 2.29, "height_over_the_clean_face's_outermost_atoms_Å": 0.46, "nearest_neighbours_Å": {"Si": [1.7, 1.73], "Co": [2.06]}, "bader_charge_e": -1.88, "largest_move_of_a_film_atom_Å": 0.24, "it_and_its_neighbours_Å": "N 0.00 0.00 0.46; Si -1.23 -1.11 0.07; Si 0.42 1.26 -0.64; Co 1.30 -0.95 -0.83"}}, {"site_under_the_outermost_atoms_Å": 0.9, "the_guest_lies": "beside or over the vacancy, rather than in it", "formation_energy_eV": {"rev-vdW-DF2": 2.83, "RPBE": 3.35, "BEEF-vdW": 3.09, "r²SCAN+rVV10": 2.98, "range": "0.52 eV, 17% of their mean size", "signs": "agree"}, "energy_over_that_at_4.3_Å_eV": {"rev-vdW-DF2": -1.02, "RPBE": -0.99, "BEEF-vdW": -1.07, "r²SCAN+rVV10": -1.12, "range": "0.13 eV, 12% of their mean size", "signs": "agree"}, "in_rev-vdW-DF2": {"move_off_the_site_Å": 1.08, "height_over_the_clean_face's_outermost_atoms_Å": -0.68, "nearest_neighbours_Å": {"Si": [1.79, 1.9, 1.96], "Co": [2.18]}, "bader_charge_e": -1.94, "largest_move_of_a_film_atom_Å": 0.47, "it_and_its_neighbours_Å": "N 0.00 0.00 -0.68; Si -0.46 -1.72 -0.52; Si -1.63 0.62 0.09; Si 0.65 0.05 -2.52; Co -1.58 -0.14 -2.18"}}, {"site_under_the_outermost_atoms_Å": 3.0, "the_guest_lies": "beside or over the vacancy, rather than in it", "formation_energy_eV": {"rev-vdW-DF2": 3.39, "RPBE": 3.95, "BEEF-vdW": 3.75, "r²SCAN+rVV10": 3.61, "range": "0.56 eV, 15% of their mean size", "signs": "agree"}, "energy_over_that_at_4.3_Å_eV": {"rev-vdW-DF2": -0.47, "RPBE": -0.4, "BEEF-vdW": -0.41, "r²SCAN+rVV10": -0.5, "range": "0.10 eV, 22% of their mean size", "signs": "agree"}, "in_rev-vdW-DF2": {"move_off_the_site_Å": 1.23, "height_over_the_clean_face's_outermost_atoms_Å": -1.99, "nearest_neighbours_Å": {"Si": [1.84, 1.87, 1.94], "Co": [2.16, 2.2]}, "bader_charge_e": -1.9, "largest_move_of_a_film_atom_Å": 0.48, "it_and_its_neighbours_Å": "N 0.00 0.00 -1.99; Si 0.10 0.46 -0.22; Si -1.76 -0.59 -2.22; Si 0.88 1.50 -2.84; Co -1.32 1.70 -2.11; Co 0.89 -1.76 -1.01"}}, {"site_under_the_outermost_atoms_Å": 4.3, "the_guest_lies": "beside or over the vacancy, rather than in it", "formation_energy_eV": {"rev-vdW-DF2": 3.86, "RPBE": 4.34, "BEEF-vdW": 4.16, "r²SCAN+rVV10": 4.1, "range": "0.48 eV, 12% of their mean size", "signs": "agree"}, "in_rev-vdW-DF2": {"move_off_the_site_Å": 1.09, "height_over_the_clean_face's_outermost_atoms_Å": -5.02, "nearest_neighbours_Å": {"Si": [1.76, 1.84, 1.87], "Co": [1.96]}, "bader_charge_e": -2.03, "largest_move_of_a_film_atom_Å": 0.25, "it_and_its_neighbours_Å": "N 0.00 0.00 -5.02; Si 0.34 -0.10 -6.74; Si 1.06 -1.38 -4.41; Si -1.70 0.79 -5.05; Co -1.25 -1.49 -5.25"}}], "doubts": ["Some of these results are doubtful; see the notes after them."], "notes_on_the_results": {"doubts": ["The clean slab may be a magnet, as its test with spin gave no usable energy.", "The state at 0.9 Å isn't the lowest that was found. A structure with the guest over 2.4 Å from the site lies 1.22 eV lower, in rev-vdW-DF2 on the structures' mesh, and such structures weren't sought for themselves."]}, "run_times": ["rev-vdW-DF2 single points on a crystal at several volumes in VASP, 2 runs (2 to 8 atoms): 432 to 525 s each on 16 vCPUs (AMD EPYC).", "RPBE single points on a crystal at several volumes in VASP, 2 runs (2 to 8 atoms): 76 to 93 s each on 16 vCPUs (AMD EPYC).", "BEEF-vdW single points on a crystal at several volumes in VASP, 2 runs (2 to 8 atoms): 399 to 598 s each on 16 vCPUs (AMD EPYC).", "r²SCAN+rVV10 single points on a crystal at several volumes in VASP, 2 runs (2 to 8 atoms): 214 to 354 s each on 16 vCPUs (AMD EPYC).", "a search with the learned potential PET-MAD, 5 runs (80 atoms): 101 to 139 s each on 16 vCPUs (AMD EPYC).", "rev-vdW-DF2 relaxation of a slab in VASP, with the learned potential PET-MAD choosing the steps, 9 runs (80 atoms): 739 to 2,483 s each on 16 vCPUs (AMD EPYC, Intel Xeon).", "rev-vdW-DF2 single point on a slab in VASP, with Bader's charges by critic2, 6 runs (80 atoms): 566 to 1,452 s each on 16 vCPUs (AMD EPYC, Intel Xeon).", "RPBE, BEEF-vdW and r²SCAN+rVV10 single points on a slab in VASP, 5 runs (80 atoms): 2,099 to 3,921 s each on 16 vCPUs (AMD EPYC).", "rev-vdW-DF2 test for spin in VASP, 5 runs (80 atoms): 2,230 to 12,473 s each on 16 vCPUs (AMD EPYC).", "rev-vdW-DF2 relaxation of a molecule, and its single points in four functionals, in VASP, 2 runs (2 to 4 atoms): 132 to 197 s each on 16 vCPUs (AMD EPYC, Intel Xeon)."]}